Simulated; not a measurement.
{"formula": "CrIrF6", "space_group": "R-3", "property": "Bader charges", "method": {"name": "r²SCAN+U (U = 1 eV on Cr), with Bader's analysis of the density", "program": "our DFT code", "known_error": "In our tests on over 100 crystals, our DFT code's and VASP's mean charges of an element differed by 0.01 e in the median, and by about 0.3 e at most, in perchlorates, where our DFT code's match a calculation with all the electrons."}, "notes": ["A Bader charge is not an oxidation state: in a salt it's usually smaller, and in an alloy it also counts how the atoms share the space.", "Our own script averages the atoms' charges, and gives any maximum of the density on a bond between two like atoms of a non-metal or metalloid to those atoms.", "The values leave out spin–orbit coupling.", "The remaining notes are on the crystal's structure and ground state.", "In our tests on five chlorides and bromides, the gap in r²SCAN with a U was up to 1.5 eV too narrow. We have tested no fluoride, whose gap may be several eV too narrow.", "With spin–orbit coupling a gap in r²SCAN+U is usually too narrow, so it needn't be nearer the real one than the gap without.", "r²SCAN+U can choose the wrong magnetic order, or give one to a crystal that really has none."], "values": {"mean_charges_e": {"Cr": 2.07, "Ir": 1.83, "F": -0.65}, "mean_basin_volumes_Å3": {"Cr": 7.5, "Ir": 13.5, "F": 12.3}}, "structure": {"cell": {"a": 4.917, "c": 13.553}, "sites": [["Cr", "3a", 0, 0, 0], ["Ir", "3b", 0, 0, 0.5], ["F", "18f", -0.0194, 0.3232, 0.4148]], "relaxed_in": "r²SCAN+U (U = 1 eV on Cr)", "starting_structure": "a calculated one from the Open Quantum Materials Database"}, "ground_state": {"method": "r²SCAN+U", "program": "our DFT code", "energy_above_hull_meV_per_atom": 10, "magnetic_order": "ferromagnetic"}, "run_times": {"this_property": ["Our DFT code, r²SCAN+U single point with Bader charges (8 atoms, 8×8×8 k-mesh, spin-polarised): 39 s on 4 vCPUs (AMD EPYC)."]}}